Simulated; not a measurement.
{"formula": "NaLi2CoH6", "space_group": "P-3m1", "property": "Bader charges", "method": {"name": "r²SCAN, with Bader's analysis of the density", "program": "our DFT code", "known_error": "In our tests on over 100 crystals, our DFT code's and VASP's mean charges of an element differed by 0.01 e in the median, and by about 0.3 e at most, in perchlorates, where our DFT code's match a calculation with all the electrons."}, "notes": ["A Bader charge is not an oxidation state: in a salt it's usually smaller, and in an alloy it also counts how the atoms share the space.", "Our own script averages the atoms' charges, and gives any maximum of the density on a bond between two like atoms of a non-metal or metalloid to those atoms.", "The remaining notes are on the crystal's structure and ground state.", "The gap in r²SCAN is typically 20 to 30% too narrow, by our tests."], "values": {"mean_charges_e": {"Na": 0.85, "Li": 0.89, "Co": 0.28, "H": -0.49}, "mean_basin_volumes_Å3": {"Na": 11.1, "Li": 3.8, "Co": 12.1, "H": 10.8}}, "structure": {"cell": {"a": 4.63, "c": 5.579}, "sites": [["Na", "1a", 0, 0, 0], ["Li", "2d", "1/3", "2/3", 0.4391], ["Co", "1b", 0, 0, 0.5], ["H", "6i", 0.1541, 0.8459, 0.6611]], "relaxed_in": "r²SCAN", "starting_structure": "a calculated one from the Alexandria database"}, "ground_state": {"method": "r²SCAN", "program": "our DFT code", "energy_above_hull_meV_per_atom": 34, "magnetic_order": "none"}, "notes_on_the_results": {"notes": ["The basins leave out 8% of the cell, where the density is under 0.001 electrons per bohr³."]}, "run_times": {"this_property": ["Our DFT code, r²SCAN single point with Bader charges (10 atoms, 448 k-points): 8 s on 4 vCPUs (Intel Xeon)."]}}